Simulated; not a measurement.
{"step": "Ru(C2H5)(Cp)* → Ru(C2H5)* + (Cp)*", "abbreviations": {"Cp": "cyclopentadienyl, C5H5"}, "face": "Ru(10-11)", "about": "Part of a network of reactions for the thermal atomic layer deposition of Ru on itself. The slab was cut from the crystal at rev-vdW-DF2's lattice (a = 2.711, c = 4.276 Å), and is 6.5 Å thick, with its lowest 50% of atoms held. In rev-vdW-DF2 its surface energy is 10% above that of the lowest face that was tried, (0001). In rev-vdW-DF2's tests of this slab with Cl, CO and an adatom, a finer k-mesh than the energies' moved an energy of adsorption by up to 0.02 eV (1.0%), a wider cell (where the site was the same) by 0.008 eV (0.4%), and more held layers by 0.09 eV (4.8%), where the percentages are of those energies' mean size.", "method": "Plane-wave PAW DFT in our DFT code. rev-vdW-DF2 made the structures and vibrations, from starts that learned potentials proposed, and r²SCAN+rVV10, optB88-vdW and RPBE are single points on those structures. optB88-vdW is close kin to rev-vdW-DF2, so their agreement shows little, and RPBE has no dispersion, so it binds large fragments too weakly. A star marks what is adsorbed. Each fragment is alone in its cell on a clean face, where a film that grows is crowded and rough. Energies are electronic, with no zero-point energy unless they say so. The slab is Ru56, with its lowest 28 atoms held, in a cell of 0.93 nm² by 25 Å, with a dipole correction. Its k-mesh is 2×2 shifted for structures and 3×3 for energies, which are extrapolated from a Gaussian smearing of 0.2 eV. Each energy had a search for lower electronic states. rev-vdW-DF2's also tested for a magnet, and the other methods have spin only where it found one. Wavenumbers are with the slab held still, so by the reduced mass the stretch of a bond to one of its atoms is too low, by up to about half where that atom is much the lighter. Reactants and products are each at their lowest found, and apart, from runs that aren't among those timed here. Atoms count as bonded within 1.22 times the sum of their covalent radii plus 0.1 Å, and hollows of different stacking aren't told apart.", "search": "The learned potential PET-MAD began 32 scans, and refined the lowest, which it also tried at 24 other places. Another learned potential climbed from 32 copies of the lowest tops. A second search began from a low pose of Ru(C2H5)(Cp)* that DFT had relaxed. DFT tried 6 of the lowest paths, and a lower one may exist. Moves between sites and conformers are taken to be faster than the step. One calculator jumped between all these structures, which is the likely cause of any warning on its trajectory's energy.", "known_errors": ["Against 15 barriers of small molecules on Ru, Rh, Ir and NiAl, derived from measurements (three are those of functionals that match molecular beams, one of them RPBE), the mean absolute error was 0.41 eV (46% of the mean size) in rev-vdW-DF2, 0.50 (55%) in r²SCAN+rVV10, 0.35 (39%) in optB88-vdW and 0.16 (18%) in RPBE. On average rev-vdW-DF2 put the 7 from the gas 0.56 eV (77%) too low, the 5 splittings on the surface 0.29 eV (31%) too low and the 3 recombinations 0.28 eV (22%) too high. In rev-vdW-DF2, 29 differences between them of over 0.2 eV (0.87 on average) were 58% off, and 86% had the right sign. So rev-vdW-DF2 missed our pass mark (0.2 eV and 25%, with differences under 50% off and 85% right in sign). RPBE met it. Trends between faces are barely tested. No measured case had a halogen, a precursor or a large ligand, or was on Mo or a silicide.", "In all 26 whole reactions that were checked against tabulated enthalpies (of metal halides, carbonyls and RuO₄), all four methods put the way from the gaseous precursor to the film too far uphill, by a mean 1.6 to 1.9 eV a molecule (47% to 57% of the mean size). Their spread doesn't show this error, and how it's shared among the steps is unknown.", "A random 162 steps were searched again on PET-MAD alone, about three times as hard and from another seed. In rev-vdW-DF2 its top was over 0.1 eV lower (about 14% of a typical barrier) in 24, and that much higher in 11. Only 10 of the lower ones were converged saddles that lead to the products, and those were at most 0.5 eV lower.", "As a test of the program alone, VASP made r²SCAN+rVV10 single points on the same structures for 1099 steps of smaller fragments without spin. Its barriers differed from our DFT code's by a mean 0.004 eV (0.6% of their mean size), and by at most 0.03."], "outcome": "The top is a saddle that was converged on DFT's forces, with a negative curvature along its mode. DFT relaxations from its two sides gave the structures before and after it. Those could stop at 0.05 eV/Å, so either may be a shelf and no true minimum.", "top_above_the_reactants_eV": {"rev-vdW-DF2": 0.13, "r²SCAN+rVV10": 0.12, "optB88-vdW": 0.13, "RPBE": 0.01, "range": "0.12 eV, of values near zero (0.01 eV without RPBE)"}, "reaction_energy_eV": {"rev-vdW-DF2": -0.72, "r²SCAN+rVV10": -0.73, "optB88-vdW": -0.67, "RPBE": -0.95, "range": "0.28 eV, 36% of their mean size (0.06 eV without RPBE)", "signs": "agree"}, "rates": {"about": "By transition-state theory, at kT/h over the highest in free energy of the top and the two sides, with no tunnelling, diffusion or count of equivalent paths. Where two fragments meet, a constant is per site, and is to be multiplied by both coverages. The adsorbate's atoms vibrate harmonically on a rigid slab, with imaginary modes and those under 50 cm⁻¹ raised to that, which understates the entropy of what is loosely bound.", "°C": [200, 300, 400], "forward": {"rev-vdW-DF2_zero_point_change_to_the_top_eV": 0.0, "rev-vdW-DF2_prefactor_over_the_top_at_300_°C_per_s": "3.4e+12", "log10_rate_constant_per_s": {"rev-vdW-DF2": [11.1, 11.4, 11.6], "r²SCAN+rVV10": [11.2, 11.4, 11.6], "optB88-vdW": [11.1, 11.4, 11.6], "RPBE": [12.4, 12.4, 12.4], "range": [1.3, 1.0, 0.8], "range_without_RPBE": [0.1, 0.0, 0.0]}}, "backward": {"rev-vdW-DF2_zero_point_change_to_the_top_eV": 0.01, "rev-vdW-DF2_prefactor_over_the_top_at_300_°C_per_s": "3.6e+12", "log10_rate_constant_per_s": {"rev-vdW-DF2": [3.4, 5.0, 6.1], "r²SCAN+rVV10": [3.4, 5.0, 6.1], "optB88-vdW": [3.9, 5.4, 6.5], "RPBE": [2.3, 4.1, 5.3], "range": [1.6, 1.3, 1.2], "range_without_RPBE": [0.5, 0.4, 0.4]}}}, "in_rev-vdW-DF2": {"apart": {"Ru(C2H5)(Cp)*": "Ru to 5 Ru; C to 1 Ru (×4)", "Ru(C2H5)*": "Ru to 4 Ru", "(Cp)*": "C to 1 Ru (×3); C to 2 Ru (×2)"}, "along_the_path": {"before": {"eV_against_the_top_on_the_structures_mesh": -0.11, "parting_Ru1–C11_Å": 2.3, "bonded": "Ru to 5 Ru; C to 1 Ru (×5)"}, "top": {"eV_against_the_top_on_the_structures_mesh": 0.0, "parting_Ru1–C11_Å": 2.7, "bonded": "Ru to 5 Ru; C to 1 Ru (×4)"}, "after": {"eV_against_the_top_on_the_structures_mesh": -0.01, "parting_Ru1–C11_Å": 2.88, "bonded": "Ru to 5 Ru; C to 1 Ru (×5)"}}, "at_the_top": {"bonds_to_the_slab_Å": {"Ru1–Ru(s)": [2.36, 2.37, 2.69, 2.69, 3.08], "C11–Ru(s)": [2.2], "C13–Ru(s)": [2.17], "C15–Ru(s)": [2.39], "C17–Ru(s)": [2.14]}, "own_bonds_Å": {"Ru1–C2": 2.07, "C2–C5": 1.52, "C9–C11": 1.46, "C11–C13": 1.5, "C13–C15": 1.47, "C9–C17": 1.45, "C15–C17": 1.45}, "bader_charge_e": -0.43, "bader_charges_e": {"Ru1": 0.24, "C2": -0.21, "C5": 0.03, "C9": -0.13, "C11": -0.16, "C13": -0.14, "C15": -0.14, "C17": -0.13}, "work_function_eV": {"clean": 5.2, "with_it": 4.09}, "d_band_centre_of_the_bonded_atoms_when_clean_eV": -1.38, "largest_move_of_a_slab_atom_Å": 0.22, "wavenumbers_cm-1": "41i 37 56 88 97 128 134 148 185 221 235 251 279 370 481 547 557 578 708 725 739 753 769 846 848 872 883 895 922 972 982 996 1010 1114 1182 1187 1219 1267 1288 1309 1354 1381 1428 1433 2879 2888 2904 2955 2967 2984 2994 3007 3016 3042", "structure_Å": "Ru1 0.00 0.00 1.43; C2 0.80 -0.03 3.34; H3 -0.01 -0.50 3.93; H4 1.66 -0.72 3.34; C5 1.16 1.35 3.87; H6 1.44 1.31 4.93; H7 0.33 2.07 3.78; H8 2.01 1.78 3.31; C9 -3.81 1.24 1.94; H10 -4.10 2.25 2.27; C11 -2.50 0.67 2.21; H12 -1.86 1.15 2.97; C13 -2.64 -0.82 2.13; H14 -2.13 -1.47 2.86; C15 -4.05 -1.09 1.84; H16 -4.54 -2.05 2.08; C17 -4.77 0.16 1.80; H18 -5.84 0.27 2.08; Ru(s) 0.62 -1.50 -0.29; Ru(s) 0.62 1.49 -0.30; Ru(s) 2.76 0.00 0.05; Ru(s) -1.92 -1.41 0.17; Ru(s) -1.95 1.39 0.21; Ru(s) -4.31 -0.02 -0.28"}}, "doubts": ["Some of these results are doubtful; see the notes after them."], "notes_on_the_results": {"doubts": ["Ru(C2H5)(Cp)* has a ring that lies on the slab, and holds its Ru by only one carbon, so it's well on the way to splitting."]}, "run_times": ["a search for a fragment's poses with the learned potential PET-MAD (74 atoms): 575 s on 16 vCPUs (Intel Xeon).", "a search for a step's saddles with the learned potential PET-MAD, 2 runs (74 atoms): 1,210 to 1,340 s each on 16 vCPUs (AMD EPYC).", "rev-vdW-DF2 search for a saddle and its ends in our DFT code, with the learned potential PET-MAD choosing the steps, 3 runs (74 atoms): 522 to 3,815 s each on 16 vCPUs (AMD EPYC).", "rev-vdW-DF2 relaxation of a slab in our DFT code (56 atoms): 27 s on 16 vCPUs (AMD EPYC).", "rev-vdW-DF2 single point on a slab in our DFT code, with a search for lower electronic states, 3 runs (56 to 74 atoms): 19 to 623 s each on 16 vCPUs (AMD EPYC, Intel Xeon).", "r²SCAN+rVV10 single point on a slab in our DFT code, with a search for lower electronic states, 2 runs (56 to 74 atoms): 107 to 189 s each on 16 vCPUs (AMD EPYC).", "optB88-vdW single point on a slab in our DFT code, with a search for lower electronic states, 2 runs (56 to 74 atoms): 49 to 68 s each on 16 vCPUs (AMD EPYC, Intel Xeon).", "RPBE single point on a slab in our DFT code, with a search for lower electronic states, 2 runs (56 to 74 atoms): 29 to 71 s each on 16 vCPUs (AMD EPYC, Intel Xeon).", "searches for saddles and their ends with a learned potential, and not DFT (74 atoms): 26 s on one shared H100.", "rev-vdW-DF2 force constants of an adsorbate by finite differences in our DFT code, 3 runs (74 atoms): 472 to 1,162 s each on 16 vCPUs (AMD EPYC, Intel Xeon)."]}